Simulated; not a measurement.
{"formula": "CaCoSi3", "space_group": "I4mm", "property": "relaxed structure and formation energy", "method": {"name": "r²SCAN", "program": "dft", "known_error": "On alloys and other crystals with few anions or none in our tests, it missed measured formation enthalpies by 0.05 eV per atom and volumes by 1.5% on average. Its competing phases and elements may have used any of our builds. Put on one zero, their energies agreed within 0.13 meV per atom in nine of ten, but about one magnetic run in fifty ended in another state."}, "notes": ["A learned potential took the relaxation's first steps, and DFT finished it. No distortion of lower symmetry was looked for, except any that an order of spins or orbitals brings, so the crystal may be unstable against one.", "The hull is built from a list of measured and predicted phases of these elements, in the same method. Most of those were relaxed by a learned potential and then loosely by DFT, which in a few left the potential's cell as it was.", "In our tests the cohesive energies of 22 transition metals missed by 0.4 eV per atom on average, and a compound carries its elements' errors in proportion.", "The states at the Fermi level are averaged over about 0.1 eV.", "A label such as Si1 counts that element's sites, in the structure's order.", "The formation energy is relative to fcc Ca, ferromagnetic fcc Co (lower in r²SCAN than its usual form) and diamond Si.", "Our list of phases has no other structure of this formula, so none was compared.", "r²SCAN puts the magnetic metals Cr, Fe and Co too low in energy beside many of their compounds, so one that has been made can seem unstable, most of all where that element is among its competing phases. In our tests, the formation energies of CoSb, Co₂P, Zr₂Co, HfCo₂, FeGe, FeSi and Cr₃Si lay about 0.1 to 0.2 eV per atom above measured ones, but those of Pt's alloys with Cr or Fe (CrPt₃, FePt, FePt₃ and Fe₃Pt) lay about as far below."], "values": {"formation_energy_eV_per_atom": -0.419, "energy_above_hull_meV_per_atom": 66, "cohesive_energy_eV_per_atom": 4.58, "band_gap_eV": 0.0, "states_at_fermi_level_per_eV_per_atom": 0.39, "unenhanced_sommerfeld_coefficient_mJ_per_K2_per_mol_of_atoms": 0.92, "density_g_per_cm3": 3.88, "volume_Å3_per_atom": 15.7, "magnetic_order": "none", "dimensions_of_bonding": 3, "is_polar": true, "nearest_neighbours_Å": {"Co–Si": 2.23, "Ca–Si": 2.95}, "neighbours": {"Ca": "12 Si (4 at 2.95, 4 at 3.13 and 4 at 3.17 Å) and 4 Co at 3.20 Å", "Co": "5 Si (1 at 2.23 and 4 at 2.24 Å) and 4 Ca at 3.20 Å", "Si1": "1 Co at 2.23 Å, 4 Si at 2.59 Å and 4 Ca at 2.95 Å", "Si2": "2 Co at 2.24 Å (127° apart), 6 Si (2 at 2.59 and 4 at 2.84 Å) and 4 Ca (2 at 3.13 and 2 at 3.17 Å) [distorted cuboctahedron]"}, "lowest_mixture_of_other_formulas": [{"formula": "CoSi2", "space_group": "Fm-3m", "share_of_atoms": 0.6, "formation_energy_eV_per_atom": -0.401, "structure_is_from": "the Materials Project"}, {"formula": "CaSi", "space_group": "Cmcm", "share_of_atoms": 0.4, "formation_energy_eV_per_atom": -0.609, "structure_is_from": "the Materials Project"}], "energy_above_that_mixture_meV_per_atom": 66}, "structure": {"cell": {"a": 4.021, "c": 9.707}, "sites": [["Ca", "2a", 0, 0, 0], ["Co", "2a", 0, 0, 0.3498], ["Si", "2a", 0, 0, 0.5797], ["Si", "4b", 0, 0.5, 0.2474]], "relaxed_in": "r²SCAN", "before_relaxation": {"source": "a calculated one from the Open Quantum Materials Database", "space_group": "I4mm", "cell": {"a": 4.042, "c": 9.703}, "sites": [["Ca", "2a", 0, 0, 0], ["Co", "2a", 0, 0, 0.3507], ["Si", "2a", 0, 0, 0.5814], ["Si", "4b", 0, 0.5, 0.2474]]}}, "notes_on_the_results": {"notes": ["The relaxed crystal is itself among the listed phases, one built by analogy with a form of CaIrSi₃.", "No lower state came from starting with parallel or opposed spins."]}, "run_times": {"relaxation_and_ground_state": ["The learned potential PET-OMat, first guess at the structure, which DFT may not use (5 atoms): 12 s on 4 vCPUs (AMD EPYC).", "r²SCAN single point, 11 runs: from 3 s (5 atoms, 432 k-points, light settings) to 10 s (10 atoms, 216 k-points, spin-polarised, light settings) on 4 vCPUs (AMD EPYC), summing to 62 s.", "r²SCAN single point (10 atoms, 256 k-points, spin-polarised, light settings): 8 s on 16 vCPUs (AMD EPYC).", "r²SCAN relaxation, 2 runs (5 atoms): 7 s (512 k-points, 5 steps) and 8 s (1,125 k-points, 4 steps) on 4 vCPUs (AMD EPYC).", "r²SCAN single point with band energies (5 atoms, 576 k-points, bands at 284 k-points): 6 s on 4 vCPUs (AMD EPYC).", "Together these used 8.5 vCPU-minutes."]}}